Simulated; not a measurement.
{"formula": "Be2GeSiP4", "space_group": "I-4", "property": "point defect", "of": {"defect": "Al on Si's site"}, "method": {"name": "r²SCAN supercell at one k-point, searched from several starting structures in PBEsol, corrected for its size, and set against HSE06's band edges", "program": "VASP 6.6.1, with our DFT code for the band edges and the permittivity, and pydefect 0.10.1 for the correction", "known_error": "Twenty-four acceptors' levels were 0.26 eV from measured ones on average, and mostly too deep; formation energies were 0.5 eV off for Schottky and Frenkel pairs, nearly all in halides, and a like calculation of neutral oxygen vacancies was 0.8 eV off."}, "notes": ["Charges from +1 to −1 were calculated, in a supercell of 48 atoms whose images lie 9.6 Å apart. There, at one mean-value k-point, away from Γ, VASP relaxed eight defect structures with PBEsol, and then, with r²SCAN, the best at each charge that the defect held. A relaxation stops, often at its first step in the second functional, once it is predicted to gain under 4 meV more in the first or 8 meV in the second, and that gain is counted. One that runs out of steps may have up to 50 meV left. The size correction (after Kumagai and Oba) uses a static permittivity of 10.2 to 10.6 by axis.", "Only the nearest neighbours are listed, so longer bonds may be left out."], "values": {"host_band_gap_eV": 1.58, "stable_charges": [0, -1], "transition_levels": [{"charges": "0/-1", "above_valence_band_eV": 0.06, "below_conduction_band_eV": 1.52, "kind": "shallow acceptor"}], "formation_energy_with_fermi_level_at_valence_band_top_eV": {"0": 1.12, "-1": 1.19}, "formation_energy_with_fermi_level_in_mid_gap_eV": 0.4, "growth_for_these_energies": {"favours_the_defect": "most", "chemical_potentials_from_elements_at_0_K_eV": {"Al": -1.0, "Si": -0.61}, "in_equilibrium_with": ["solid BeSiP₂ from the Materials Project", "solid AlP from the Materials Project", "solid Be₃P₂ (structure by analogy)", "solid BeP₂ from the Materials Project"]}}, "structure": {"cell": {"a": 5.152, "c": 10.293}, "sites": [["Be", "2a", 0, 0, 0], ["Be", "2c", 0, 0.5, 0.25], ["Ge", "2b", 0, 0, 0.5], ["Si", "2d", 0, 0.5, 0.75], ["P", "8g", 0.2306, 0.2437, 0.1274]], "relaxed_in": "r²SCAN", "starting_structure": "a calculated one from the Open Quantum Materials Database"}, "ground_state": {"method": "r²SCAN", "program": "our DFT code", "energy_above_hull_meV_per_atom": 0, "magnetic_order": "none"}, "notes_on_the_results": {"notes": ["Aligned by the mean electrostatic potential, HSE06's valence-band top lies 0.31 eV below r²SCAN's, and its conduction-band bottom 0.16 eV above r²SCAN's, whose gap is 1.11 eV with the supercell's settings. Unless it is said below, a deep level stays put while those edges move, so its depth changes by that edge's shift.", "The level (0/−1) is shallow: no deeper state of its hole was found by a search that began in PBEsol, and a hydrogen-like model with a calculated band mass of 0.48 free-electron masses binds it by roughly 0.062 eV.", "At a charge of −1, it has 4 P at 2.33 Å, where Si had 4 P at 2.26 Å.", "With the Fermi level less than 0.39 eV below the conduction-band bottom its energy is below zero, so it would form until it had pushed the Fermi level back.", "The remaining notes are on the crystal's structure and ground state.", "At its size, the gap in r²SCAN is typically 20 to 40% too narrow, by our tests, and can be under half the real one."]}, "run_times": {"this_property": ["Our DFT code, r²SCAN single point (8 atoms, 75 k-points): 7 s on 4 vCPUs (AMD EPYC).", "Our DFT code, HSE06 single point with band energies (8 atoms, 128 k-points, bands at 2 k-points): 36 s on 16 vCPUs (AMD EPYC).", "Our DFT code, r²SCAN single point with band energies (8 atoms, 128 k-points, bands at 4 k-points): 7 s on 4 vCPUs (AMD EPYC).", "Our DFT code, r²SCAN DFPT Γ-point phonons, permittivity and Born charges with their ground state (8 atoms, 128 k-points, 432-point k-mesh for the density and further k-points of its own for the field's response): 24 s on 16 vCPUs (AMD EPYC).", "pydefect, finite-size charge corrections, 7 runs: 2 to 3 s each on 4 vCPUs (AMD EPYC), summing to 15 s.", "Its runs, timed or not, include those on the perfect crystal, and any on an element, but not those behind its hull of competing phases."]}}